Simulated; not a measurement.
{"formula": "Zn3(PO4)2", "space_group": "C2/c", "property": "infrared spectrum", "method": {"name": "r²SCAN, from the harmonic vibrations at Γ and the Born charges", "program": "dft", "known_error": "In our tests of r²SCAN on 200 measured infrared and Raman lines of 41 crystals, half of the frequencies were within 1.6% and nine in ten within 7%, soft ones worst, but no intensity was compared with a measurement."}, "notes": ["By symmetry, the optical modes are 19Ag + 20Bg, seen in Raman spectra alone; and 18Au + 18Bu, seen in infrared spectra alone.", "The lines are at their harmonic, transverse frequencies. Stability away from Γ wasn't calculated. Intensities are areas, averaged over directions and for a mole of the formula as it's written. A relative one has the largest as 100, and is null where symmetry forbids the line. Brackets give the direction of the field that is absorbed. Only the main shares of the kinetic energy are given. A line with no motion named may still stretch bonds.", "The remaining notes are on the crystal's structure and ground state.", "The gap in r²SCAN is typically 20 to 30% too narrow, by our tests."], "caution": "Some of these results are doubtful; see the notes after them.", "values": {"infrared_active_lines": 36, "strongest_line_cm-1": 944, "its_intensity_km_per_mol": 1762, "total_intensity_km_per_mol": 7864, "highest_polar_longitudinal_frequency_cm-1": 1185, "lines": [{"frequency_cm-1": 39, "symmetry": "Bg", "relative_intensity": null, "raman_active": true, "kinetic_energy": "Zn 58%, O 29%"}, {"frequency_cm-1": 50, "symmetry": "Au (∥ b)", "relative_intensity": 0, "raman_active": false, "kinetic_energy": "Zn 54%, O 31%, P 15%"}, {"frequency_cm-1": 58, "symmetry": "Bu (⊥ b)", "relative_intensity": 0, "raman_active": false, "kinetic_energy": "Zn 53%, O 32%"}, {"frequency_cm-1": 70, "symmetry": "Bg", "relative_intensity": null, "raman_active": true, "kinetic_energy": "Zn 62%, O 30%"}, {"frequency_cm-1": 73, "symmetry": "Ag", "relative_intensity": null, "raman_active": true, "kinetic_energy": "Zn 61%, O 27%"}, {"frequency_cm-1": 86, "symmetry": "Ag", "relative_intensity": null, "raman_active": true, "kinetic_energy": "Zn 60%, O 34%"}, {"frequency_cm-1": 90, "symmetry": "Au (∥ b)", "relative_intensity": 0, "raman_active": false, "kinetic_energy": "O 45%, Zn 40%, P 15%"}, {"frequency_cm-1": 99, "symmetry": "Ag", "relative_intensity": null, "raman_active": true, "kinetic_energy": "Zn 50%, O 40%"}, {"frequency_cm-1": 117, "symmetry": "Bg", "relative_intensity": null, "raman_active": true, "kinetic_energy": "Zn 51%, O 41%"}, {"frequency_cm-1": 124, "symmetry": "Bg", "relative_intensity": null, "raman_active": true, "kinetic_energy": "O 78%, Zn 18%", "motion": "turns PO₄ groups"}, {"frequency_cm-1": 125, "symmetry": "Bu (⊥ b)", "relative_intensity": 5, "raman_active": false, "kinetic_energy": "O 64%, Zn 32%"}, {"frequency_cm-1": 129, "symmetry": "Ag", "relative_intensity": null, "raman_active": true, "kinetic_energy": "O 83%", "motion": "turns PO₄ groups"}, {"frequency_cm-1": 135, "symmetry": "Au (∥ b)", "relative_intensity": 0, "raman_active": false, "kinetic_energy": "O 68%, Zn 32%", "motion": "turns PO₄ groups"}, {"frequency_cm-1": 156, "symmetry": "Bu (⊥ b)", "relative_intensity": 2, "raman_active": false, "kinetic_energy": "O 72%, Zn 27%", "motion": "turns PO₄ groups"}, {"frequency_cm-1": 159, "symmetry": "Bg", "relative_intensity": null, "raman_active": true, "kinetic_energy": "Zn 43%, O 38%, P 19%"}, {"frequency_cm-1": 162, "symmetry": "Au (∥ b)", "relative_intensity": 0, "raman_active": false, "kinetic_energy": "O 52%, Zn 45%"}, {"frequency_cm-1": 163, "symmetry": "Ag", "relative_intensity": null, "raman_active": true, "kinetic_energy": "Zn 43%, O 39%, P 18%"}, {"frequency_cm-1": 178, "symmetry": "Bu (⊥ b)", "relative_intensity": 5, "raman_active": false, "kinetic_energy": "Zn 66%, O 25%"}, {"frequency_cm-1": 179, "symmetry": "Ag", "relative_intensity": null, "raman_active": true, "kinetic_energy": "Zn 51%, O 39%"}, {"frequency_cm-1": 180, "symmetry": "Au (∥ b)", "relative_intensity": 3, "raman_active": false, "kinetic_energy": "Zn 52%, O 41%"}, {"frequency_cm-1": 185, "symmetry": "Bg", "relative_intensity": null, "raman_active": true, "kinetic_energy": "Zn 79%, O 18%"}, {"frequency_cm-1": 192, "symmetry": "Bg", "relative_intensity": null, "raman_active": true, "kinetic_energy": "O 52%, Zn 40%"}, {"frequency_cm-1": 205, "symmetry": "Bu (⊥ b)", "relative_intensity": 10, "raman_active": false, "kinetic_energy": "Zn 47%, O 46%"}, {"frequency_cm-1": 212, "symmetry": "Bu (⊥ b)", "relative_intensity": 4, "raman_active": false, "kinetic_energy": "Zn 84%, O 16%"}, {"frequency_cm-1": 231, "symmetry": "Au (∥ b)", "relative_intensity": 4, "raman_active": false, "kinetic_energy": "O 52%, Zn 42%"}, {"frequency_cm-1": 232, "symmetry": "Ag", "relative_intensity": null, "raman_active": true, "kinetic_energy": "O 74%, Zn 17%"}, {"frequency_cm-1": 235, "symmetry": "Bg", "relative_intensity": null, "raman_active": true, "kinetic_energy": "O 66%, Zn 25%"}, {"frequency_cm-1": 245, "symmetry": "Bu (⊥ b)", "relative_intensity": 5, "raman_active": false, "kinetic_energy": "O 77%, Zn 18%"}, {"frequency_cm-1": 253, "symmetry": "Ag", "relative_intensity": null, "raman_active": true, "kinetic_energy": "Zn 54%, O 38%"}, {"frequency_cm-1": 259, "symmetry": "Au (∥ b)", "relative_intensity": 1, "raman_active": false, "kinetic_energy": "O 60%, Zn 30%"}, {"frequency_cm-1": 262, "symmetry": "Bg", "relative_intensity": null, "raman_active": true, "kinetic_energy": "Zn 54%, O 37%"}, {"frequency_cm-1": 320, "symmetry": "Ag", "relative_intensity": null, "raman_active": true, "kinetic_energy": "O 65%, Zn 24%"}, {"frequency_cm-1": 321, "symmetry": "Au (∥ b)", "relative_intensity": 10, "raman_active": false, "kinetic_energy": "O 62%, Zn 25%"}, {"frequency_cm-1": 325, "symmetry": "Bu (⊥ b)", "relative_intensity": 9, "raman_active": false, "kinetic_energy": "O 58%, Zn 31%"}, {"frequency_cm-1": 325, "symmetry": "Bg", "relative_intensity": null, "raman_active": true, "kinetic_energy": "O 60%, Zn 29%"}, {"frequency_cm-1": 422, "symmetry": "Ag", "relative_intensity": null, "raman_active": true, "kinetic_energy": "O 83%", "motion": "bends PO₄ groups"}, {"frequency_cm-1": 428, "symmetry": "Bg", "relative_intensity": null, "raman_active": true, "kinetic_energy": "O 80%", "motion": "bends PO₄ groups"}, {"frequency_cm-1": 431, "symmetry": "Au (∥ b)", "relative_intensity": 5, "raman_active": false, "kinetic_energy": "O 85%", "motion": "bends PO₄ groups"}, {"frequency_cm-1": 434, "symmetry": "Bu (⊥ b)", "relative_intensity": 5, "raman_active": false, "kinetic_energy": "O 80%", "motion": "stretches Zn–O"}, {"frequency_cm-1": 452, "symmetry": "Bu (⊥ b)", "relative_intensity": 8, "raman_active": false, "kinetic_energy": "O 79%", "motion": "stretches Zn–O"}, {"frequency_cm-1": 455, "symmetry": "Ag", "relative_intensity": null, "raman_active": true, "kinetic_energy": "O 86%", "motion": "turns PO₄ groups"}, {"frequency_cm-1": 455, "symmetry": "Au (∥ b)", "relative_intensity": 3, "raman_active": false, "kinetic_energy": "O 79%", "motion": "turns PO₄ groups"}, {"frequency_cm-1": 462, "symmetry": "Bg", "relative_intensity": null, "raman_active": true, "kinetic_energy": "O 74%, Zn 18%", "motion": "stretches Zn–O"}, {"frequency_cm-1": 504, "symmetry": "Bg", "relative_intensity": null, "raman_active": true, "kinetic_energy": "O 93%", "motion": "bends PO₄ groups"}, {"frequency_cm-1": 506, "symmetry": "Ag", "relative_intensity": null, "raman_active": true, "kinetic_energy": "O 90%", "motion": "bends PO₄ groups"}, {"frequency_cm-1": 515, "symmetry": "Bu (⊥ b)", "relative_intensity": 4, "raman_active": false, "kinetic_energy": "O 76%, P 23%", "motion": "bends PO₄ groups"}, {"frequency_cm-1": 518, "symmetry": "Au (∥ b)", "relative_intensity": 2, "raman_active": false, "kinetic_energy": "O 77%, P 22%", "motion": "bends PO₄ groups"}, {"frequency_cm-1": 544, "symmetry": "Bg", "relative_intensity": null, "raman_active": true, "kinetic_energy": "O 70%, P 27%", "motion": "bends PO₄ groups"}, {"frequency_cm-1": 544, "symmetry": "Ag", "relative_intensity": null, "raman_active": true, "kinetic_energy": "O 70%, P 28%", "motion": "bends PO₄ groups"}, {"frequency_cm-1": 544, "symmetry": "Bu (⊥ b)", "relative_intensity": 2, "raman_active": false, "kinetic_energy": "O 80%, P 17%", "motion": "bends PO₄ groups"}, {"frequency_cm-1": 546, "symmetry": "Au (∥ b)", "relative_intensity": 2, "raman_active": false, "kinetic_energy": "O 79%, P 19%", "motion": "bends PO₄ groups"}, {"frequency_cm-1": 584, "symmetry": "Bu (⊥ b)", "relative_intensity": 12, "raman_active": false, "kinetic_energy": "O 74%, P 22%", "motion": "bends PO₄ groups"}, {"frequency_cm-1": 584, "symmetry": "Ag", "relative_intensity": null, "raman_active": true, "kinetic_energy": "O 65%, P 30%", "motion": "bends PO₄ groups"}, {"frequency_cm-1": 585, "symmetry": "Bg", "relative_intensity": null, "raman_active": true, "kinetic_energy": "O 65%, P 30%", "motion": "bends PO₄ groups"}, {"frequency_cm-1": 586, "symmetry": "Au (∥ b)", "relative_intensity": 2, "raman_active": false, "kinetic_energy": "O 76%, P 20%", "motion": "bends PO₄ groups"}, {"frequency_cm-1": 653, "symmetry": "Bu (⊥ b)", "relative_intensity": 17, "raman_active": false, "kinetic_energy": "O 77%, P 20%", "motion": "bends PO₄ groups"}, {"frequency_cm-1": 670, "symmetry": "Au (∥ b)", "relative_intensity": 8, "raman_active": false, "kinetic_energy": "O 83%", "motion": "bends PO₄ groups"}, {"frequency_cm-1": 671, "symmetry": "Ag", "relative_intensity": null, "raman_active": true, "kinetic_energy": "O 84%", "motion": "bends PO₄ groups"}, {"frequency_cm-1": 676, "symmetry": "Bg", "relative_intensity": null, "raman_active": true, "kinetic_energy": "O 83%", "motion": "bends PO₄ groups"}, {"frequency_cm-1": 944, "symmetry": "Bu (⊥ b)", "relative_intensity": 100, "raman_active": false, "kinetic_energy": "O 62%, P 38%", "motion": "stretches P–O antisymmetrically"}, {"frequency_cm-1": 947, "symmetry": "Bg", "relative_intensity": null, "raman_active": true, "kinetic_energy": "O 73%, P 26%", "motion": "stretches P–O"}, {"frequency_cm-1": 949, "symmetry": "Bu (⊥ b)", "relative_intensity": 15, "raman_active": false, "kinetic_energy": "O 85%, P 15%", "motion": "stretches P–O"}, {"frequency_cm-1": 955, "symmetry": "Au (∥ b)", "relative_intensity": 18, "raman_active": false, "kinetic_energy": "O 84%, P 16%", "motion": "stretches P–O"}, {"frequency_cm-1": 955, "symmetry": "Ag", "relative_intensity": null, "raman_active": true, "kinetic_energy": "O 75%, P 25%", "motion": "stretches P–O"}, {"frequency_cm-1": 974, "symmetry": "Au (∥ b)", "relative_intensity": 11, "raman_active": false, "kinetic_energy": "O 65%, P 35%", "motion": "stretches P–O antisymmetrically"}, {"frequency_cm-1": 998, "symmetry": "Bg", "relative_intensity": null, "raman_active": true, "kinetic_energy": "O 83%, P 17%", "motion": "stretches P–O"}, {"frequency_cm-1": 998, "symmetry": "Ag", "relative_intensity": null, "raman_active": true, "kinetic_energy": "O 81%, P 19%", "motion": "stretches P–O"}, {"frequency_cm-1": 1039, "symmetry": "Bu (⊥ b)", "relative_intensity": 24, "raman_active": false, "kinetic_energy": "O 73%, P 27%", "motion": "stretches P–O"}, {"frequency_cm-1": 1043, "symmetry": "Au (∥ b)", "relative_intensity": 81, "raman_active": false, "kinetic_energy": "O 70%, P 29%", "motion": "stretches P–O antisymmetrically"}, {"frequency_cm-1": 1044, "symmetry": "Ag", "relative_intensity": null, "raman_active": true, "kinetic_energy": "O 68%, P 32%", "motion": "stretches P–O antisymmetrically"}, {"frequency_cm-1": 1044, "symmetry": "Bg", "relative_intensity": null, "raman_active": true, "kinetic_energy": "O 69%, P 31%", "motion": "stretches P–O antisymmetrically"}, {"frequency_cm-1": 1112, "symmetry": "Bu (⊥ b)", "relative_intensity": 66, "raman_active": false, "kinetic_energy": "O 60%, P 40%", "motion": "stretches P–O antisymmetrically"}, {"frequency_cm-1": 1156, "symmetry": "Ag", "relative_intensity": null, "raman_active": true, "kinetic_energy": "O 58%, P 42%", "motion": "stretches P–O antisymmetrically"}, {"frequency_cm-1": 1157, "symmetry": "Au (∥ b)", "relative_intensity": 3, "raman_active": false, "kinetic_energy": "O 58%, P 42%", "motion": "stretches P–O antisymmetrically"}, {"frequency_cm-1": 1176, "symmetry": "Bg", "relative_intensity": null, "raman_active": true, "kinetic_energy": "O 58%, P 41%", "motion": "stretches P–O antisymmetrically"}]}, "structure": {"cell": {"a": 8.192, "b": 5.647, "c": 14.971, "beta": 105.07}, "sites": [["Zn", "4e", 0, 0.2479, 0.25], ["Zn", "8f", 0.2323, 0.4456, 0.9323], ["P", "8f", 0.1597, 0.4296, 0.6286], ["O", "8f", 0.0074, 0.4702, 0.3542], ["O", "8f", 0.1191, 0.1942, 0.5779], ["O", "8f", 0.209, 0.0813, 0.2789], ["O", "8f", 0.2173, 0.3931, 0.0629]], "relaxed_in": "r²SCAN", "starting_structure": "a measured one from the Crystallography Open Database"}, "ground_state": {"method": "r²SCAN", "program": "dft", "energy_above_hull_meV_per_atom": 0, "magnetic_order": "none"}, "notes_on_the_results": {"notes": ["The second strongest line, at 1043 cm⁻¹, is 81% as strong as the strongest, so a small error could make them change places.", "The Born charges, as means over directions and each element's atoms, are 2.15 for Zn, 3.50 for P and −1.68 for O."]}, "run_times": {"this_property": ["r²SCAN DFPT Γ-point phonons, permittivity and Born charges with their ground state (26 atoms, 32 k-points, further k-points of its own for the field's response): 62 s on 16 vCPUs (AMD EPYC)."]}}